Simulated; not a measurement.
{"formula": "Pd4ZnAl", "space_group": "Pnma", "property": "orbital make-up of the electronic states", "method": {"name": "r²SCAN, with Löwdin's projections of the states", "program": "our DFT code", "known_error": "In our tests on 61 crystals, our DFT code and VASP agreed within 0.05 eV on a centre and 1 point on a share nine times in ten, but another choice of orbitals often changes a share by 10 to 60% of itself, and typically moves a centre by 0.1 eV, or by 0.3 for an early metal's d and 0.7 for a metal's p."}, "notes": ["Our DFT code projects the states on free atoms' orbitals, made orthogonal by Löwdin's method, and our own script averages over energy, so counts and shares are approximate.", "A shell's centre is the mean energy of the middle 80% of its filled states, over all its element's atoms, and its marks are the means around their 10% and 90% points. Its count includes its share of the bonds, so a formally empty shell has one too.", "In our tests against measurement (in arXiv:1505.05245 and arXiv:2007.11150), r²SCAN put the d states of Zn and Cd 1.6 to 3.2 eV too high.", "Energies are from the Fermi level, and states are counted down to −12 eV, or −17 for Zn 3d and Al 3p. A shell may have gaps between its marks, so its centre is a mean and needn't be a level. Weight in a distant band can pull a mark far out, and the centre too.", "Densities of states are of both spins, and are converged to about 5%, except beside narrow peaks and in dips. Those at the Fermi level are averaged over about 0.1 eV, so beside a steep edge they take in its tail.", "The rest of the states lies in shells that aren't named, such as most elements' outer s, or in no orbital, as between the atoms. Most metals' empty p shells aren't projected on, so their neighbours' counts and shares take in part of that weight."], "structure": {"cell": {"a": 7.084, "b": 2.884, "c": 16.937}, "sites": [["Pd", "4c", 0.0204, 0.25, 0.2116], ["Pd", "4c", 0.0352, 0.25, 0.9281], ["Pd", "4c", 0.1072, 0.25, 0.4376], ["Pd", "4c", 0.1561, 0.25, 0.6627], ["Zn", "4c", 0.2869, 0.25, 0.8121], ["Al", "4c", 0.2505, 0.25, 0.0483]], "relaxed_in": "r²SCAN", "starting_structure": "a calculated one from the Alexandria database"}, "values": {"filled_shells": {"Pd 4d": {"electrons_per_atom": 9.4, "centre_eV": -2.95, "lower_mark_eV": -4.9, "upper_mark_eV": -1.2}, "Zn 3d": {"electrons_per_atom": 10.0, "centre_eV": -7.14, "lower_mark_eV": -7.3, "upper_mark_eV": -6.4}, "Al 3p": {"electrons_per_atom": 2.0, "centre_eV": -4.01, "lower_mark_eV": -6.8, "upper_mark_eV": -0.8}}, "states_at_the_fermi_level_per_eV_per_atom": 0.35, "mean_states_per_eV_per_atom_in_ranges_from_the_fermi_level": {"−1.5 to 0 eV": 0.82, "−0.3 to 0 eV": 0.37, "0 to 0.3 eV": 0.34, "0 to 1.5 eV": 0.31}, "shares_at_the_fermi_level_percent": {"Pd 4d": 50, "Al 3p": 15, "the rest": 35}, "states_at_the_fermi_level_per_eV_per_atom_of_its_element": {"Pd 4d": 0.26, "Zn 3d": 0.009, "Al 3p": 0.32}}, "ground_state": {"method": "r²SCAN", "program": "our DFT code", "energy_above_hull_meV_per_atom": 37, "magnetic_order": "none"}, "notes_on_the_results": {"notes": ["Within 1.5 eV of the Fermi level the density of states, per eV and atom and averaged over about 0.1 eV, is highest (1.52) at −1.15 eV. Within 1.5 eV of the Fermi level it is lowest (0.28) at +0.60 eV."]}, "run_times": {"this_property": ["Our DFT code, r²SCAN single point with density of states (24 atoms, 180 k-points, 920-point k-mesh for the density of states): 60 s on 16 vCPUs (AMD EPYC)."]}}